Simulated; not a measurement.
{"formula": "Cu2ZnSnS4", "space_group": "I-4", "property": "shifts of the vibrations at Γ with pressure", "method": {"name": "harmonic modes at Γ, from force constants by perturbation theory in r²SCAN, in cells with 2% less and more volume, with the shape and atoms relaxed", "program": "The DFT code, with our own scripts for the modes and their slopes", "known_error": "In our tests on 14 insulators without moments, half of 62 measured slopes, all under 10 cm⁻¹ per GPa, were met within 0.4, and nine in ten within 1.1."}, "notes": ["A Grüneisen parameter is −d ln ν/d ln V, and a slope is that times the frequency over the bulk modulus, both at zero pressure and 0 K.", "In our tests, two codes' Grüneisen parameters differed by up to 0.15 for lines above 170 cm⁻¹, and mostly by up to 0.4 for those from 90 to 150, and none under 90 was compared. For a line near 90 cm⁻¹ that pressure softens fast, they were −5.9 and −4.4.", "Polar modes are taken at their transverse frequencies.", "The values leave out spin–orbit coupling.", "The remaining notes are on the crystal's structure and ground state.", "r²SCAN puts Cu's and Ag's filled d levels too high, so such a compound's gap is typically 0.6 to 1.1 eV too narrow, and can close."], "structure": {"cell": {"a": 5.414, "c": 10.823}, "sites": [["Cu", "2a", 0, 0, 0], ["Cu", "2c", 0, 0.5, 0.25], ["Zn", "2b", 0, 0, 0.5], ["Sn", "2d", 0, 0.5, 0.75], ["S", "8g", 0.2422, 0.2642, 0.3791]], "relaxed_in": "r²SCAN", "starting_structure": "a measured one from the Crystallography Open Database"}, "values": {"highest_mode_slope_cm-1_per_GPa": 6.2, "highest_mode_gruneisen_parameter": 1.39, "least_gruneisen_parameter_of_modes_from_50_cm-1": -0.4, "modes": [{"frequency_cm-1": 77, "symmetry": "E", "allowed_in": "Raman and infrared", "gruneisen_parameter": -0.4, "slope_cm-1_per_GPa": -0.4, "kinetic_energy_and_motion": "Cu 69%"}, {"frequency_cm-1": 89, "symmetry": "B", "allowed_in": "Raman and infrared", "gruneisen_parameter": 0.5, "slope_cm-1_per_GPa": 0.6, "kinetic_energy_and_motion": "Cu 52%, Zn 23%, Sn 15%"}, {"frequency_cm-1": 99, "symmetry": "B", "allowed_in": "Raman and infrared", "gruneisen_parameter": 1.0, "slope_cm-1_per_GPa": 1.3, "kinetic_energy_and_motion": "Cu 63%, Sn 17%"}, {"frequency_cm-1": 100, "symmetry": "E", "allowed_in": "Raman and infrared", "gruneisen_parameter": 0.1, "slope_cm-1_per_GPa": 0.1, "kinetic_energy_and_motion": "Sn 32%, Zn 28%, Cu 26%"}, {"frequency_cm-1": 149, "symmetry": "E", "allowed_in": "Raman and infrared", "gruneisen_parameter": 2.1, "slope_cm-1_per_GPa": 4.2, "kinetic_energy_and_motion": "Cu 58%, Zn 25%"}, {"frequency_cm-1": 167, "symmetry": "B", "allowed_in": "Raman and infrared", "gruneisen_parameter": 1.5, "slope_cm-1_per_GPa": 3.3, "kinetic_energy_and_motion": "Zn 38%, Cu 35%, Sn 22%"}, {"frequency_cm-1": 236, "symmetry": "B", "allowed_in": "Raman and infrared", "gruneisen_parameter": 2.53, "slope_cm-1_per_GPa": 7.8, "kinetic_energy_and_motion": "S 73%, Cu 18%; stretches Cu–S"}, {"frequency_cm-1": 248, "symmetry": "E", "allowed_in": "Raman and infrared", "gruneisen_parameter": 2.3, "slope_cm-1_per_GPa": 7.4, "kinetic_energy_and_motion": "S 75%; stretches Cu–S"}, {"frequency_cm-1": 285, "symmetry": "A", "allowed_in": "Raman", "gruneisen_parameter": 1.69, "slope_cm-1_per_GPa": 6.2, "kinetic_energy_and_motion": "S 100%; stretches Cu–S"}, {"frequency_cm-1": 289, "symmetry": "E", "allowed_in": "Raman and infrared", "gruneisen_parameter": 1.98, "slope_cm-1_per_GPa": 7.4, "kinetic_energy_and_motion": "S 80%; stretches Zn–S and Cu–S"}, {"frequency_cm-1": 290, "symmetry": "A", "allowed_in": "Raman", "gruneisen_parameter": 1.65, "slope_cm-1_per_GPa": 6.2, "kinetic_energy_and_motion": "S 100%; stretches Cu–S"}, {"frequency_cm-1": 313, "symmetry": "B", "allowed_in": "Raman and infrared", "gruneisen_parameter": 1.72, "slope_cm-1_per_GPa": 7.0, "kinetic_energy_and_motion": "S 88%; stretches Zn–S and Cu–S"}, {"frequency_cm-1": 323, "symmetry": "A", "allowed_in": "Raman", "gruneisen_parameter": 1.33, "slope_cm-1_per_GPa": 5.6, "kinetic_energy_and_motion": "S 100%"}, {"frequency_cm-1": 330, "symmetry": "E", "allowed_in": "Raman and infrared", "gruneisen_parameter": 1.35, "slope_cm-1_per_GPa": 5.8, "kinetic_energy_and_motion": "S 83%, Sn 17%"}, {"frequency_cm-1": 344, "symmetry": "B", "allowed_in": "Raman and infrared", "gruneisen_parameter": 1.39, "slope_cm-1_per_GPa": 6.2, "kinetic_energy_and_motion": "S 85%, Sn 15%"}], "bulk_modulus_GPa": 77, "percent_change_of_axes_for_1_percent_of_volume": {"a": 0.34, "c": 0.32}}, "measured": ["The measured highest Raman-active phonon that isn't an LO mode is 352 cm⁻¹, by polarised Raman scattering, on a single crystal (Guc et al., Scientific Reports, 2016).", "A measured frequency includes anharmonicity, which a harmonic one leaves out, and a mode that the measurement doesn't see can lie higher.", "Measured: bulk modulus 74 GPa (ordered kesterite, 300 K, high-pressure powder XRD)."], "ground_state": {"method": "r²SCAN", "program": "dft", "energy_above_hull_meV_per_atom": 2, "magnetic_order": "none"}, "notes_on_the_results": {"notes": ["A separate calculation of its harmonic spectrum, by frozen waves, found no imaginary mode at its own wavevectors."]}, "run_times": {"this_property": ["r²SCAN relaxation in a fixed cell, 5 runs (8 atoms, 245 k-points): from 8 s to 14 s (both of those: 2 steps) on 16 vCPUs, summing to 49 s.", "r²SCAN DFPT Γ-point phonons with their ground state, 3 runs (8 atoms, 245 k-points): 25 to 34 s each on 16 vCPUs (AMD EPYC), summing to 85 s.", "Together these used 36 vCPU-minutes."]}}